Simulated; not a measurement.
{"formula": "KLi6IrO6", "space_group": "R-3m", "property": "magnetic ground state among collinear orders", "method": {"name": "r²SCAN", "program": "dft", "known_error": "On insulators without a U in our tests, it told rightly whether a magnet has a net moment or is an antiferromagnet in 124 of 135, missed measured ordered moments by 0.4 μB on average, and gave an order to 9 of 22 that really have none. Its competing phases and elements may have used one too. Put on one zero, their energies agreed within 0.13 meV per atom in nine of ten, but about one magnetic run in fifty ended in another state."}, "notes": ["The moments are spins alone, and a site's is that within a sphere whose radius is about 0.4 of its atom's shortest bond. That holds only a third to three quarters of a 4d or 5d ion's spin.", "The values with spin–orbit coupling rest on a further run, with no atom moved and the spins started along c. All the others leave it out.", "The ground state's two gaps alone don't show whether spin–orbit coupling has inverted the bands.", "The magnetic orders were compared without spin–orbit coupling, which is strong on Ir, and can change which is lowest."], "caution": "Some of these results are doubtful; see the notes after them.", "structure": {"cell": {"a": 8.161, "c": 7.107}, "sites": [["K", "3a", 0, 0, 0], ["Li", "18g", 0.3393, 0, 0.5], ["Ir", "3b", 0, 0, 0.5], ["O", "18h", 0.1177, 0.8823, 0.6565]], "relaxed_in": "r²SCAN", "starting_structure": "a calculated one from the Materials Project"}, "values": {"magnetic_order": "antiferromagnetic", "kind_of_order_is_decided_in_this_method": true, "net_moment_μB_per_formula_unit": 0.0, "site_moments_μB": {"Ir": [0.89, -0.89], "O": [0.17, -0.17, 0.05, -0.05]}, "with_spin_orbit": {"sizes_of_spin_moments_μB": {"Ir": 0.78, "O": 0.08}}, "without_it_on_the_same_k_points": {"sizes_of_spin_moments_μB": {"Ir": 0.89, "O": {"from": 0.05, "to": 0.17}}}, "list_of_orders_from_another_structure_or_filling": [{"order": "the ground state's order (spins opposed in all of the Ir–Ir pairs at 5.26 Å and none at 5.30 Å)", "energy_meV_per_magnetic_atom": -1.6}, {"order": "spins opposed in half of the Ir–Ir pairs at 5.26 Å and none at 5.30 Å", "energy_meV_per_magnetic_atom": -1.1}, {"order": "parallel spins", "energy_meV_per_magnetic_atom": 0}, {"order": "spins opposed in all of the Ir–Ir pairs at 5.26 Å and all at 5.30 Å", "energy_meV_per_magnetic_atom": 0.8}]}, "ground_state": {"method": "r²SCAN", "program": "dft", "energy_above_hull_meV_per_atom": 0}, "notes_on_the_results": {"notes": ["By their coarse meshes of k-points, the list's energies can be several meV off.", "The runs in the list of orders had another structure, spin state or filling of the orbitals than the ground state, so their energies don't measure the coupling of its spins.", "Spins are opposed in 2/3 of the Ir–Ir pairs at 5.27 Å and in 2/3 at 6.68 Å. The spins form alternating (110) layers, 4.1 Å apart.", "This is the lowest state found from 14 collinear starts. The list's distances and energies, per Ir, are from rougher runs with fewer k-points, on one structure close to the final one. With the two compared states relaxed and with the full k-points, this state lies 1.6 meV per Ir below parallel spins. The list leaves out further states, from +1.9 up.", "Parallel spins gain 34 meV per Ir on leaving the crystal's symmetry, under which the electrons share a degenerate level's orbitals equally. That comes from filling some of those orbitals rather than others, together with the distortion, and mostly from the filling if the atoms hardly move. The comparison of the orders allows for it.", "A distortion to a lower symmetry strains the crystal by up to 1.4% and shifts atoms by up to 0.03 Å, which is averaged out in the structure that is given. Before that averaging, Ir has 6 O (2 at 1.95 and 4 at 2.03 Å).", "Without a U, the gap in r²SCAN of a compound with moments on an open d shell can be several times too narrow.", "By the formula's charges, its Ir has four 5d electrons, and in an octahedron spin–orbit coupling usually leaves such an ion with no moment (J = 0). So the real crystal may well have no moments on Ir, and no order of them. In our tests K₂OsBr₆ and Ba₂YIrO₆ kept their moments even with the coupling, though both are really non-magnetic (Warzanowski et al., doi:10.1103/PhysRevB.108.125120, 2023; and Hammerath et al., arXiv:1707.06027, 2017)."]}}